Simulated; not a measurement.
{"formula": "Sr2MnUO6", "space_group": "P2_1/c", "property": "phonon spectrum", "method": {"name": "harmonic phonons by finite displacements in r²SCAN+U", "program": "The DFT code for the forces and phonopy 4.13 for the interpolation, with our own scripts for the force constants and sums", "known_error": "In our tests of r²SCAN on magnetic insulators, mostly with a U, the highest optical frequency at Γ, without any longitudinal shift, was typically 1% from the measured one and at worst 35% (17 crystals), and the entropy, which lacks the spins' part, up to 22% too low (4)."}, "notes": ["The force constants are from frozen waves at 8 distinct wavevectors, on a superlattice that is at least 11 Å across.", "The LO–TO splitting is from Born charges and ε∞ found by perturbation theory with PBEsol+U, on the crystal as relaxed in PBEsol+U, with a U of 3.9 eV on Mn, so the longitudinal modes and the highest frequency are less sure than the rest.", "The sums over the modes are given whether or not the crystal survives to each temperature, and leave out anharmonicity, thermal expansion and the spins' part.", "An instability between the calculated wavevectors could be missed, as could a weak one to a uniform strain.", "The Debye temperature is that of a Debye spectrum with the same mean frequency, and can lie far from the usual one, which rests on the sound waves.", "The dispersion's lines are in the reciprocal axes of the conventional cell, and run from Γ up to the wave that doubles the primitive cell. A point with * is interpolated, which is least sure for the lowest branches, and can make a real mode imaginary. At ζ = 0 the longitudinal modes have their shift for that direction.", "Wavevectors q are in the reciprocal axes of the conventional cell.", "The vibrations are calculated without spin–orbit coupling, which can shift them with such heavy atoms.", "The remaining notes are on the crystal's structure and ground state.", "In our tests on oxides of divalent Mn or Ni, the gap in r²SCAN with a U was mostly too narrow, by up to 1.8 eV.", "r²SCAN+U can choose the wrong magnetic order, or give one to a crystal that really has none."], "caution": "The crystal's structure or ground state is in some doubt; see the notes after the results.", "structure": {"cell": {"a": 5.836, "b": 5.918, "c": 10.095, "beta": 125.06}, "sites": [["Sr", "4e", 0.239, 0.0408, 0.7485], ["Mn", "2a", 0, 0, 0], ["U", "2d", 0.5, 0, 0.5], ["O", "4e", 0.1719, 0.2031, 0.4578], ["O", "4e", 0.2507, 0.7158, 0.4531], ["O", "4e", 0.3401, 0.0266, 0.2552]], "relaxed_in": "r²SCAN+U (U = 1.7 eV on Mn and 1 eV on uranium)", "starting_structure": "a calculated one from the Materials Project"}, "values": {"has_imaginary_modes": false, "highest_frequency_cm-1": 692, "optical_frequencies_at_gamma_cm-1": [72, 82, 102, 106, 109, 116, 123, 123, 126, 129, 131, 131, 147, 147, 148, 151, 165, 177, 179, 196, 200, 204, 211, 212, 216, 229, 243, 249, 249, 250, 255, 279, 283, 287, 296, 310, 316, 325, 336, 340, 348, 357, 359, 360, 368, 386, 394, 421, 518, 518, 525, 533, 534, 559, 583, 683, 691], "frequencies_at_zone_boundary_cm-1": {"q = (0, 0, 1/2)": [53, 53, 58, 58, 91, 91, 104, 104, 110, 110, 117, 117, 132, 132, 144, 144, 154, 154, 166, 166, 181, 181, 189, 189, 208, 208, 217, 217, 235, 235, 242, 242, 264, 264, 278, 278, 291, 291, 323, 323, 342, 342, 350, 350, 357, 357, 366, 366, 405, 405, 460, 460, 521, 521, 532, 532, 631, 631, 690, 690], "q = (0, 1/2, 0)": [62, 62, 76, 76, 90, 90, 96, 96, 106, 106, 121, 121, 123, 123, 144, 144, 151, 151, 171, 171, 183, 183, 194, 194, 201, 201, 221, 221, 230, 230, 245, 245, 274, 274, 274, 274, 299, 299, 318, 318, 336, 336, 341, 341, 362, 362, 385, 385, 434, 434, 460, 460, 491, 491, 538, 538, 635, 635, 688, 688], "q = (0, 1/2, 1/2)": [62, 62, 68, 68, 76, 76, 99, 99, 101, 101, 122, 122, 142, 142, 150, 150, 161, 161, 163, 163, 178, 178, 192, 192, 200, 200, 214, 214, 228, 228, 248, 248, 255, 255, 284, 284, 308, 308, 319, 319, 331, 331, 339, 339, 368, 368, 398, 398, 452, 452, 464, 464, 485, 485, 491, 491, 649, 649, 690, 690], "q = (1/2, 0, 1/2)": [62, 62, 72, 72, 93, 93, 99, 99, 107, 107, 117, 117, 138, 138, 141, 141, 150, 150, 153, 153, 182, 182, 190, 190, 202, 202, 213, 213, 234, 234, 242, 242, 261, 261, 273, 273, 308, 308, 317, 317, 325, 325, 343, 343, 371, 371, 384, 384, 445, 445, 458, 458, 486, 486, 539, 539, 634, 634, 690, 690], "q = (1/2, 0, 0)": [63, 66, 73, 79, 85, 89, 94, 98, 99, 106, 107, 126, 138, 140, 146, 150, 150, 152, 158, 162, 170, 179, 183, 192, 198, 206, 213, 218, 219, 221, 242, 246, 250, 257, 286, 288, 297, 310, 311, 320, 321, 332, 341, 343, 374, 377, 399, 402, 448, 456, 461, 469, 479, 492, 492, 494, 644, 649, 692, 692], "q = (1/2, 1/2, 1/2)": [66, 66, 75, 75, 91, 91, 104, 104, 106, 106, 124, 124, 129, 129, 134, 134, 137, 137, 177, 177, 180, 180, 192, 192, 204, 204, 207, 207, 245, 245, 255, 255, 269, 269, 289, 289, 290, 290, 316, 316, 321, 321, 332, 332, 362, 362, 365, 365, 423, 423, 526, 526, 531, 531, 558, 558, 582, 582, 683, 683], "q = (1/2, 1/2, 0)": [75, 75, 83, 83, 88, 88, 92, 92, 98, 98, 111, 111, 134, 134, 135, 135, 155, 155, 171, 171, 180, 180, 197, 197, 202, 202, 205, 205, 240, 240, 264, 264, 267, 267, 276, 276, 292, 292, 313, 313, 326, 326, 332, 332, 376, 376, 378, 378, 443, 443, 456, 456, 538, 538, 546, 546, 611, 611, 685, 685]}, "dispersion_cm-1": {"(ζ, 0, 0)": {"ζ = 0": [0, 0, 0, 72, 83, 102, 106, 109, 116, 123, 123, 126, 129, 131, 134, 147, 148, 151, 158, 165, 177, 179, 196, 204, 210, 211, 216, 223, 229, 243, 249, 250, 255, 259, 279, 283, 287, 296, 310, 318, 336, 337, 348, 357, 359, 360, 368, 377, 386, 394, 421, 518, 520, 528, 534, 559, 583, 646, 683, 691], "ζ = 1/4*": [47, 48, 71, 71, 86, 93, 103, 105, 111, 113, 119, 121, 131, 133, 133, 144, 145, 151, 159, 163, 172, 183, 191, 199, 208, 211, 212, 218, 230, 231, 244, 250, 252, 256, 274, 281, 295, 301, 317, 320, 328, 336, 344, 352, 368, 374, 379, 390, 412, 424, 428, 493, 507, 511, 514, 530, 622, 648, 687, 692], "ζ = 1/2": [63, 66, 73, 79, 85, 89, 94, 98, 99, 106, 107, 126, 138, 140, 146, 150, 150, 152, 158, 162, 170, 179, 183, 192, 198, 206, 213, 218, 219, 221, 242, 246, 250, 257, 286, 288, 297, 310, 311, 320, 321, 332, 341, 343, 374, 377, 399, 402, 448, 456, 461, 469, 479, 492, 492, 494, 644, 649, 692, 692]}, "(0, ζ, 0)": {"ζ = 0": [0, 0, 0, 73, 82, 102, 106, 109, 116, 123, 123, 126, 129, 131, 134, 147, 147, 151, 159, 165, 177, 182, 195, 200, 211, 212, 216, 218, 229, 243, 249, 249, 250, 255, 283, 287, 295, 310, 316, 322, 325, 340, 341, 348, 357, 360, 368, 370, 386, 394, 421, 518, 525, 533, 534, 558, 583, 642, 683, 691], "ζ = 1/4*": [35, 42, 67, 73, 84, 96, 103, 104, 112, 114, 116, 123, 124, 129, 138, 146, 149, 153, 162, 171, 176, 183, 194, 199, 204, 209, 214, 224, 228, 238, 246, 249, 261, 263, 280, 280, 295, 307, 316, 322, 326, 338, 340, 351, 358, 365, 380, 382, 401, 413, 431, 484, 513, 522, 530, 551, 611, 642, 684, 691], "ζ = 1/2": [62, 62, 76, 76, 90, 90, 96, 96, 106, 106, 121, 121, 123, 123, 144, 144, 151, 151, 171, 171, 183, 183, 194, 194, 201, 201, 221, 221, 230, 230, 245, 245, 274, 274, 274, 274, 299, 299, 318, 318, 336, 336, 341, 341, 362, 362, 385, 385, 434, 434, 460, 460, 491, 491, 538, 538, 635, 635, 688, 688]}, "(0, 0, ζ)": {"ζ = 0": [0, 0, 0, 72, 84, 102, 106, 109, 116, 123, 123, 126, 129, 131, 145, 147, 148, 151, 151, 165, 177, 179, 199, 201, 204, 211, 216, 226, 229, 243, 249, 249, 255, 261, 279, 286, 287, 296, 310, 325, 336, 338, 348, 357, 359, 360, 360, 368, 386, 394, 421, 518, 521, 528, 534, 559, 583, 647, 683, 691], "ζ = 1/4*": [28, 31, 51, 68, 78, 103, 104, 107, 108, 118, 120, 126, 128, 138, 140, 146, 151, 153, 157, 169, 174, 178, 194, 202, 209, 209, 211, 224, 232, 238, 243, 248, 256, 266, 279, 280, 291, 292, 317, 325, 336, 339, 351, 354, 357, 359, 366, 367, 394, 411, 417, 512, 521, 522, 529, 537, 608, 643, 685, 691], "ζ = 1/2": [53, 53, 58, 58, 91, 91, 104, 104, 110, 110, 117, 117, 132, 132, 144, 144, 154, 154, 166, 166, 181, 181, 189, 189, 208, 208, 217, 217, 235, 235, 242, 242, 264, 264, 278, 278, 291, 291, 323, 323, 342, 342, 350, 350, 357, 357, 366, 366, 405, 405, 460, 460, 521, 521, 532, 532, 631, 631, 690, 690]}}, "density_of_states": {"bin_width_cm-1": 40, "percent_of_modes": [0, 6, 12, 12, 10, 9, 9, 8, 8, 7, 3, 3, 4, 4, 0, 2, 1, 3]}, "mean_frequency_cm-1": 275, "mean_frequency_by_element_cm-1": {"Sr": 130, "Mn": 191, "U": 171, "O": 354}, "debye_temperature_of_the_mean_frequency_K": 527, "widest_gap_cm-1": 34, "branch_groups": [{"branches": 56, "range_cm-1": [0, 559], "kinetic_energy_percent": {"O": 57, "Sr": 21, "Mn": 11, "U": 10}}, {"branches": 2, "range_cm-1": [582, 649], "kinetic_energy_percent": {"O": 93}}, {"branches": 2, "range_cm-1": [683, 692], "kinetic_energy_percent": {"O": 100}}], "zero_point_energy_meV_per_atom": 51.1, "vibrational_free_energy_meV_per_atom": {"50 K": 51, "100 K": 48, "200 K": 36, "298 K": 14, "600 K": -91, "1000 K": -287}, "vibrational_entropy_J_per_K_mol_atoms": {"50 K": 2.0, "100 K": 7.1, "200 K": 17.1, "298 K": 24.9, "600 K": 40.7, "1000 K": 53.1}, "isochoric_heat_capacity_J_per_K_mol_atoms": {"50 K": 4.4, "100 K": 10.7, "200 K": 17.9, "298 K": 21.0, "600 K": 23.8, "1000 K": 24.5}, "isochoric_specific_heat_at_298_K_J_per_g_K": 0.373, "mean_on_site_force_constant_N_per_m": {"Sr": 105, "Mn": 129, "U": 672, "O": 140}, "rms_displacement_along_one_axis_at_298_K_Å": {"Sr": 0.09, "Mn": 0.076, "U": 0.061, "O": 0.098}, "rms_displacement_along_one_axis_at_0_K_Å": {"Sr": 0.042, "Mn": 0.042, "U": 0.026, "O": 0.062}, "rms_displacement_by_axis_at_298_K_Å": {"Sr": {"a": 0.088, "b": 0.09, "c": 0.089}, "Mn": {"a": 0.077, "b": 0.076, "c": 0.075}, "U": {"a": 0.061, "b": 0.061, "c": 0.061}, "O": {"a": 0.096, "b": 0.098, "c": 0.097}}}, "ground_state": {"method": "r²SCAN+U", "program": "dft", "energy_above_hull_meV_per_atom": 14, "magnetic_order": "ferromagnetic", "kind_of_order_is_decided_in_this_method": false}, "notes_on_the_results": {"notes": ["The optical frequencies at Γ are without the shift of the longitudinal modes, which takes none above the highest.", "The zone's boundary is listed only where a wave doubles the cell. The softest mode there has 46% of its kinetic energy on U, 32% on Sr and 16% on O, and moves the atoms mostly along a.", "The forces are those of its calculated ferromagnetic order at 0 K.", "The remaining notes are on the crystal's structure and ground state.", "The magnetic order is undecided, since the lowest states are too close to rank with confidence."]}, "run_times": {"this_property": ["r²SCAN+U single point, 145 runs (spin-polarised): from 19 s (20 atoms, 96 k-points) to 6.5 min (40 atoms, 48 k-points) on 16 vCPUs, summing to 7.4 h.", "PBEsol+U single point (20 atoms, 36 k-points, spin-polarised): 35 s on 4 vCPUs (Intel Xeon).", "PBEsol+U single point (20 atoms, 150 k-points, spin-polarised): 44 s on 16 vCPUs (Intel Xeon).", "PBEsol+U relaxation (20 atoms, 36 k-points, spin-polarised, 6 steps): 65 s on 16 vCPUs (Intel Xeon).", "PBEsol+U single point with band energies, 3 runs (20 atoms, 150 k-points, spin-polarised): from 16 s (bands at 41 k-points) to 74 s (bands at 99 k-points) on 16 vCPUs, summing to 2.2 min.", "PBEsol+U DFPT permittivity and Born charges with their ground state (20 atoms, 90 k-points, 360-point k-mesh for the field's response in a reduced basis, spin-polarised): 8.4 min on 16 vCPUs (Intel Xeon).", "phonopy, phonon spectrum and thermal properties from given force constants (20 atoms): 5 s on 4 vCPUs (AMD EPYC).", "phonopy, phonon density of states from given force constants (20 atoms): 4 s on 4 vCPUs (AMD EPYC).", "phonopy, phonon dispersion from given force constants (20 atoms): 2 s on 4 vCPUs (AMD EPYC).", "Together these used 122 vCPU-hours."]}}